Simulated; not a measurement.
{"formula": "TiVAl", "space_group": "C2/m", "property": "plasma frequency and Fermi velocity", "method": {"name": "r²SCAN", "program": "The DFT code and BoltzTraP2 26.3.1", "known_error": "In our tests on 28 metals, its plasma frequencies missed the measured ones by 13% in the median and were mostly too high, most of all in the magnets Fe and FeSn, at 1.7 and 2.6 times the measured."}, "notes": ["BoltzTraP2 interpolated the bands from 626 irreducible k-points. The sums over the Fermi surface are at 300 K, without spin–orbit coupling. The plasma frequency is Drude's, unscreened. All electrons are taken to have one mean free path λ, which isn't calculated. Correlations that make electrons heavier are left out.", "These are the figures of the magnetic order that is given, and can change much with that order.", "The remaining notes are on the crystal's structure and ground state.", "r²SCAN's large moments on V made several metals' volumes over 5% too large in our tests."], "caution": "The crystal's structure or ground state is in some doubt; see the notes after the results.", "values": {"plasma_frequency_eV": 2.09, "rms_fermi_velocity_1e5_m_per_s": 2.33, "resistivity_times_mean_free_path_1e-16_ohm_m2": 27.9, "lowest_plasma_frequency_eV": 1.26, "highest_plasma_frequency_eV": 2.43, "resistivity_times_mean_free_path_along_best_axis_1e-16_ohm_m2": 20.6, "resistivity_times_mean_free_path_along_worst_axis_1e-16_ohm_m2": 66.0}, "structure": {"cell": {"a": 9.221, "b": 4.489, "c": 5.538, "beta": 124.79}, "sites": [["Ti", "4i", 0.0153, 0, 0.2633], ["V", "4i", 0.3426, 0, 0.7669], ["Al", "4i", 0.3304, 0, 0.2538]], "relaxed_in": "r²SCAN", "starting_structure": "a calculated one from the Alexandria database"}, "ground_state": {"method": "r²SCAN", "program": "dft", "energy_above_hull_meV_per_atom": 44, "magnetic_order": "antiferromagnetic"}, "notes_on_the_results": {"notes": ["The plasma frequency is 2.43 eV at 18° from the normal to the ab plane, 2.37 along b and 1.26 at 18° from a, with a root mean square of 2.09. On their own k-mesh, these sums have 0.48 states per eV and atom at the Fermi level.", "The resistivity times λ is 20.6 × 10⁻¹⁶ Ω m² along b, 22.7 at 18° from the normal to the ab plane and 66.0 at 18° from a, with a harmonic mean of 27.9.", "The remaining notes are on the crystal's structure and ground state.", "The crystal's relaxation began in space group P-1 with 6 atoms in the primitive cell, and ended within 0.03 Å of the higher symmetry of space group C2/m.", "Only some starts reach its moments, and DFT often gives such a metal moments that the real one lacks, so this one's may not be real."]}, "run_times": {"this_property": ["r²SCAN single point with band energies, 3 runs (12 atoms, 528 k-points, spin-polarised): from 58 s (bands at 320 k-points) to 92 s (bands at 217 k-points) on 16 vCPUs (Intel Xeon), summing to 3.8 min.", "BoltzTraP2, band interpolation and Boltzmann transport, 2 runs (12 atoms, 14 bands): 5 s (626 irreducible k-points) and 6 s (217 irreducible k-points) on 4 vCPUs (AMD EPYC).", "Together these used 61 vCPU-minutes."]}}